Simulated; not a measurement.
{"formula": "Sc2NiIr", "space_group": "Fm-3m", "property": "orbital make-up of the electronic states", "method": {"name": "r²SCAN, with Löwdin's projections of the states", "program": "our DFT code", "known_error": "In our tests on 61 crystals, our DFT code and VASP agreed within 0.05 eV on a centre and 1 point on a share nine times in ten, but another choice of orbitals often changes a share by 10 to 60% of itself, and typically moves a centre by 0.1 eV, or by 0.3 for an early metal's d and 0.7 for a metal's p."}, "notes": ["Our DFT code projects the states on free atoms' orbitals, made orthogonal by Löwdin's method, and our own script averages over energy, so counts and shares are approximate.", "A shell's centre is the mean energy of the middle 80% of its filled states, over all its element's atoms, and its marks are the means around their 10% and 90% points. Its count includes its share of the bonds, so a formally empty shell has one too.", "Energies are from the Fermi level, and states are counted down to −12 eV, or −17 for Sc 3d. A shell may have gaps between its marks, so its centre is a mean and needn't be a level. Weight in a distant band can pull a mark far out, and the centre too.", "Densities of states are of both spins, and are converged to about 5%, except beside narrow peaks and in dips. Those at the Fermi level are averaged over about 0.1 eV, so beside a steep edge they take in its tail.", "The rest of the states lies in shells that aren't named, such as most elements' outer s, or in no orbital, as between the atoms. Most metals' empty p shells aren't projected on, so their neighbours' counts and shares take in part of that weight.", "The d shell of Sc is wide enough to take in part of the neighbours' states, so its weight in the filled states and at the Fermi level can be too high.", "These states are calculated without spin–orbit coupling, which would split Ir 5d."], "values": {"filled_shells": {"Sc 3d": {"electrons_per_atom": 1.9, "centre_eV": -2.67, "lower_mark_eV": -4.4, "upper_mark_eV": -0.7}, "Ni 3d": {"electrons_per_atom": 8.9, "centre_eV": -1.93, "lower_mark_eV": -3.1, "upper_mark_eV": -1.1}, "Ir 5d": {"electrons_per_atom": 8.1, "centre_eV": -3.16, "lower_mark_eV": -4.1, "upper_mark_eV": -1.8}}, "states_at_the_fermi_level_per_eV_per_atom": 0.54, "mean_states_per_eV_per_atom_in_ranges_from_the_fermi_level": {"−1.5 to 0 eV": 0.52, "−0.3 to 0 eV": 0.55, "0 to 0.3 eV": 0.57, "0 to 1.5 eV": 0.68}, "shares_at_the_fermi_level_percent": {"Sc 3d": 35, "Ni 3d": 27, "Ir 5d": 11, "the rest": 27}, "states_at_the_fermi_level_per_eV_per_atom_of_its_element": {"Sc 3d": 0.38, "Ni 3d": 0.59, "Ir 5d": 0.24}}, "structure": {"cell": {"a": 6.371}, "sites": [["Sc", "8c", 0.25, 0.25, 0.25], ["Ni", "4a", 0, 0, 0], ["Ir", "4b", 0.5, 0.5, 0.5]], "relaxed_in": "r²SCAN", "starting_structure": "a calculated one from the Materials Project"}, "ground_state": {"method": "r²SCAN", "program": "our DFT code", "energy_above_hull_meV_per_atom": 0, "magnetic_order": "none"}, "notes_on_the_results": {"notes": ["Within 1.5 eV of the Fermi level the density of states, per eV and atom and averaged over about 0.1 eV, is highest (1.34) at the lower end of that range. Within 1.5 eV of the Fermi level it is lowest (0.32) at −0.50 eV."]}, "run_times": {"this_property": ["Our DFT code, r²SCAN single point with density of states (4 atoms, 10×10×10 k-mesh, 18×18×18 k-mesh for the density of states): 12 s on 4 vCPUs (AMD EPYC)."]}}